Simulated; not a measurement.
{"formula": "NbNiCuIn", "space_group": "F-43m", "property": "optical response and colour of a metal", "method": {"name": "r²SCAN", "program": "dft", "known_error": "In our tests on 21 metals, its reflectance near 633 nm missed the measured one by 4 percentage points in the median, but by 19 to 28 in copper, TiN and AuAl₂, and in an earlier test by 38 in VN."}, "notes": ["The spectrum is that of independent particles, without local fields or spin–orbit coupling. The free electrons' damping isn't calculated, but taken as 0.1 eV. The transitions between bands are smeared by 0.1 eV, and their lifetimes, which would smooth peaks and dips, are left out.", "A reflectance is a flat surface's at normal incidence, and the colour is that of its mirror reflection in daylight. They and ε are means over polarisations. The film is free-standing and has that mean ε, and the sunlight is AM1.5G. The sphere is far smaller than the wavelength, and a value for a range is a mean over photon energy. The dip is the lowest clear local minimum from 390 to 750 nm, and its place is only rough.", "r²SCAN puts the filled d bands of Cu too high, so any transitions from them begin too low, in a true metal by some tenths of an eV.", "The lowest plasmon is taken as the first energy at which ε₁ rises through zero with an ε₂ under 2, or under 5 if that zero is sharp. The strongest peak of energy loss can lie far higher. Over 8 eV ε₁ often grazes zero, so the plasmon can be many eV wide, and another zero could have counted. Its energy hasn't been tested against measurement."], "values": {"unscreened_plasma_energy_of_free_electrons_eV": 4.11, "lowest_plasmon_eV": 14.13, "interband_onset_eV": null, "reflectance_percent": {"450 nm": 48, "550 nm": 52, "633 nm": 49, "650 nm": 48}, "permittivity_at_633_nm": {"ε1": 11, "ε2": 21}, "dip_in_reflectance": {"wavelength_nm": 410, "reflectance_percent": 45}, "interband_ε2": {"0.5 eV": 5.5, "0.75 eV": 17, "1 eV": 27, "1.25 eV": 30, "1.5 eV": 18, "2 eV": 21, "3 eV": 15, "5 eV": 10}, "colour_CIELAB": {"L*": 76, "a*": -3, "b*": 3, "C*": 4}, "sunlight_absorbed_by_an_opaque_piece_percent": 49, "daylight_through_a_10_nm_film_percent": 21, "absorption_of_a_small_sphere_in_water_um2_per_um3": {"400 to 700 nm": 11, "700 to 1350 nm": 5.3}, "mean_interband_ε2_from_800_to_2500_nm": 21}, "structure": {"cell": {"a": 6.195}, "sites": [["Nb", "4a", 0, 0, 0], ["Ni", "4c", 0.25, 0.25, 0.25], ["Cu", "4d", 0.75, 0.75, 0.75], ["In", "4b", 0.5, 0.5, 0.5]], "relaxed_in": "r²SCAN", "starting_structure": "a calculated one from the Open Quantum Materials Database"}, "ground_state": {"method": "r²SCAN", "program": "dft", "energy_above_hull_meV_per_atom": 92, "magnetic_order": "none"}, "notes_on_the_results": {"notes": ["The mean ε₁ first rises through zero at 0.64 eV, but with an ε₂ of 16 that is too damped to count as a plasmon. The lowest zero that is sharp, or has little loss, is the plasmon at 14.13 eV.", "Up to 8 eV, the mean ε₂ of the transitions between bands has 5 peaks, of which the lowest in energy and the most prominent are 31 at 1.2 eV, 22 at 2.2 eV, 22 at 3.2 eV and 11 at 6.0 eV. It is already over 1 at 0.3 eV, the lowest energy that is looked at, so no onset is given. A clear window, in which it stays under 1 just above the plasmon, is looked for only where the plasmon lies under 5 eV.", "Between 0.5 and 5 eV, a small sphere of it in water absorbs with its most prominent peak at 2.96 eV, where its cross-section for each volume is 16 μm² per μm³ and ε is 4.7 + 15i. By 5 eV that cross-section has risen further, to 50. The sphere's plasmon needs ε₁ near −3.5 and a small ε₂."]}, "run_times": {"this_property": ["r²SCAN single point with independent-particle optics (4 atoms, 1,024 k-points, 61 bands, k·p interpolation between the k-points): 29 s on 4 vCPUs (Intel Xeon)."]}}